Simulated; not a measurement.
{"formula": "Pt2NiGe", "space_group": "I4/mcm", "property": "magnetic ground state among collinear orders", "method": {"name": "r²SCAN", "program": "dft", "known_error": "On metals of V to Ni other than oxides and halides in our tests, it told rightly whether a magnet has a net moment or is an antiferromagnet in 82 of 96, made strong magnets' net moments 14% too large on average, and gave moments to 13 of 22 that have no magnetic order. Its competing phases and elements may have used any of our builds. Put on one zero, their energies agreed within 0.13 meV per atom in nine of ten, but about one magnetic run in fifty ended in another state."}, "notes": ["The moments are spins alone, and a site's is that within a sphere whose radius is about 0.4 of its atom's shortest bond.", "The values with spin–orbit coupling rest on a further run, with no atom moved and the spins started along c. All the others leave it out.", "Plain r²SCAN's moments in the antiferromagnetic metals that we tested were about right where the measured ones are large, but 1 to 2 μB too high where those are about 2 μB or less. Plain r²SCAN also gives moments, small or large, to many metals that have no magnetic order."], "caution": "Some of these results are doubtful; see the notes after them.", "values": {"magnetic_order": "antiferromagnetic", "kind_of_order_is_decided_in_this_method": true, "net_moment_μB_per_formula_unit": 0.0, "site_moments_μB": {"Ni": [0.46, -0.46]}, "with_spin_orbit": {"sizes_of_spin_moments_μB": {"Ni": 0.44}}, "without_it_on_the_same_k_points": {"sizes_of_spin_moments_μB": {"Ni": 0.48}}, "list_of_orders": [{"order": "the ground state's order (spins opposed in all of the Ni–Ni pairs at 3.72 Å)", "energy_meV_per_magnetic_atom": -8.8}, {"order": "no moments", "energy_meV_per_magnetic_atom": 0}]}, "structure": {"cell": {"a": 5.477, "c": 7.443}, "sites": [["Pt", "8h", 0.2238, 0.7238, 0], ["Ni", "4a", 0, 0, 0.25], ["Ge", "4b", 0, 0.5, 0.25]], "relaxed_in": "r²SCAN", "starting_structure": "a calculated one from the Open Quantum Materials Database"}, "ground_state": {"method": "r²SCAN", "program": "dft", "energy_above_hull_meV_per_atom": 54}, "notes_on_the_results": {"notes": ["By their coarse meshes of k-points, the list's energies can be several meV off.", "Another structure of this formula, one from the Materials Project in space group Fmmm, lies 38 meV per atom below the crystal.", "Spins are opposed in all of the Ni–Ni pairs at 3.72 Å and in all at 3.87 Å. The spins form alternating (101) layers, 2.2 Å apart. Only some starts reach its moments, and DFT often gives such a metal moments that the real one lacks, so this one's may not be real.", "This is the lowest state found from ten collinear starts. The list's distances and energies, per Ni, are from rougher runs with fewer k-points, on the structure relaxed from parallel spins. With the two compared states relaxed and with the full k-points, this state lies 9.4 meV per Ni below the state without moments."]}}